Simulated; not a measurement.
{"formula": "ScVO4", "space_group": "I4_1/a", "property": "point defect", "of": {"defect": "Fe on Sc's site"}, "method": {"name": "r²SCAN supercell at one k-point, searched from several starting structures in PBEsol, relaxed in VASP, given its energies by single points in our DFT code, corrected for its size, and set against HSE06's band edges", "program": "VASP 6.6.1 for the supercells' structures, with our DFT code for their energies, our DFT code for the band edges and the permittivity, our DFT code for the search for higher spins, and pydefect 0.10.1 for the correction", "known_error": "Twenty-nine levels of Ti to Cu, nearly all in tetrahedral semiconductors, were 0.2 eV from measured ones on average, but both in gaps of over 3.5 eV were 0.8 too high; formation energies were 0.5 eV off for Schottky and Frenkel pairs, nearly all in halides, and a like calculation of neutral oxygen vacancies was 0.8 eV off. All those tests but the oxygen vacancies' had VASP's energies for the supercells, and not our DFT code's. For those energies the cells weren't relaxed again in our DFT code, which would usually change the energies only slightly. A capture's relaxation and emission peak are more sensitive to that."}, "notes": ["Charges from +3 to −3 were calculated, in a supercell of 96 atoms whose images lie 9.7 Å apart. There, at one mean-value k-point, away from Γ, VASP relaxed 35 defect structures with PBEsol, and then, with r²SCAN, the best at each charge that the defect held. A relaxation stops, often at its first step in the second functional, once it is predicted to gain under 4 meV more in the first or 8 meV in the second, and that gain is counted. One that runs out of steps may have up to 50 meV left. The size correction (after Kumagai and Oba) uses a static permittivity of 16 to 25 by axis.", "Where Fe has a partly filled d or f shell, its levels are less sure, since r²SCAN misplaces such a shell.", "No charge more positive than +3 was calculated, though it may reach one, so a level may be missing, and the formation energy too high. Only the nearest neighbours are listed, so longer bonds may be left out. In such a compound of V, HSE06's gap may be too wide as well as too narrow, and the levels' depths err with it. The edges' error also passes into the formation energies of charged states, and of those with a shallow or localised carrier.", "The remaining notes are on the crystal's structure and ground state.", "In our tests on thirteen oxides of pentavalent V, the gap in r²SCAN was from 13% narrower than the measured one to 30% wider, and more often wider."], "structure": {"origin_choice": 2, "cell": {"a": 4.851, "c": 10.621}, "sites": [["Sc", "4a", 0, 0.25, 0.125], ["V", "4b", 0, 0.25, 0.625], ["O", "16f", 0.1617, 0.0111, 0.2928]], "relaxed_in": "r²SCAN", "starting_structure": "a calculated one from the Open Quantum Materials Database"}, "values": {"host_band_gap_eV": 3.98, "stable_charges": null, "transition_levels": [{"charges": "+3/0", "above_valence_band_eV": 0.72, "below_conduction_band_eV": 3.26}, {"charges": "0/-1", "above_valence_band_eV": 2.79, "below_conduction_band_eV": 1.19}], "formation_energy_with_fermi_level_at_valence_band_top_eV": {"+3": -1.23, "+1": 0.35, "0": 0.93, "-1": 3.72}, "formation_energy_with_fermi_level_in_mid_gap_eV": 0.93, "growth_for_these_energies": {"favours_the_defect": "most", "chemical_potentials_from_elements_at_0_K_eV": {"Fe": null, "Sc": null}, "in_equilibrium_with": null}, "unpaired_electrons": {"+3": 2, "0": 5, "-1": 4}, "capture_of_a_carrier": {"charge_before": -1, "captures": "hole", "zero_phonon_line_eV": 2.79, "relaxation_energy_eV": 0.46, "mean_phonon_energy_meV": 85, "huang_rhys_factor": null, "classical_barrier_to_nonradiative_capture_eV": null, "emission_peak_if_radiative_eV": 2.33, "emission_width_at_300_K_eV": 0.49}}, "ground_state": {"method": "r²SCAN", "program": "our DFT code", "energy_above_hull_meV_per_atom": 24, "magnetic_order": "none"}, "notes_on_the_results": {"notes": ["Aligned by the mean electrostatic potential, HSE06's valence-band top lies 0.66 eV below r²SCAN's, and its conduction-band bottom 0.58 eV above r²SCAN's, whose gap is 2.74 eV with the supercell's settings. Unless it is said below, a deep level stays put while those edges move, so its depth changes by that edge's shift.", "The formation energies and levels are from single points in our DFT code with r²SCAN, at the same k-point, on the structures that VASP relaxed: the perfect cell's and the defect's at charges of +3, +2, +1, 0, −1 and −2. The elements' energies are our DFT code's too, as the chemical potentials are. The structures, the spins, the orbitals that decide which states count and the relaxation that follows a capture are VASP's. So are r²SCAN's own gap and band edges above, and the energy by which the perfect crystal traps a carrier, which therefore compares only roughly with the energies here. Any other structure's energy is VASP's, plus the two codes' difference at the nearest of those charges.", "The level (+3/0) takes more than one electron at once, but the energy at a charge of +2 isn't settled, so a negative U isn't shown.", "At a charge of −1, with four unpaired electrons and 92% of the atoms' spin on one Fe, it has 8 O at 2.17 to 2.29 Å, where Sc had 8 O at 2.19 to 2.27 Å. At a charge of 0, with five unpaired electrons and 85% of the atoms' spin on one Fe, it has 8 O at 2.07 to 2.30 Å, where Sc had 8 O at 2.19 to 2.27 Å. At a charge of +3, with two unpaired electrons and 90% of the atoms' spin on one Fe, it has 6 O at 1.82 to 1.98 Å, where Sc had 8 O at 2.19 to 2.27 Å (of which 2 O are now 2.64 to 3.04 Å away), and lies 0.6 Å off the site, and one O atom has moved 0.8 Å towards the defect's site.", "Where a closed shell's last filled and first empty orbitals lay close in energy and were at least partly localised, our DFT code relaxed it in r²SCAN both without spin and as a triplet. For the charge of +3, where they lay 0.24 eV apart, the triplet was then relaxed in VASP too, and there it lies 1.03 eV lower than the closed shell, and so takes its place. No state with opposed spins and no net moment was sought.", "At a charge of −1 the defect can capture a hole from the valence-band top, which frees 2.79 eV. The atoms then move, by 1.2 amu^½ Å in mass-weighted distance, and give 0.46 eV to phonons, so the emission peaks at 2.33 eV. Of that relaxation, 0.23 eV is the correction for the cell's size, mostly for the ions' polarisation beyond it. The motion and its forces are only those within the cell. By the forces that set off that motion, the phonons' mean energy is 85 meV. That makes the band 0.47 eV wide at half its height in the cold, and 0.49 eV at 300 K. The classical barrier to capture and the Huang–Rhys factor are too sensitive to the small forces that were left on the initial structure to be given. Any error in HSE06's gap passes into these energies. Stiff modes rule the phonons' mean energy, so a Huang–Rhys factor made from it would be a lower bound. This isn't the light of a transition within Fe's own d or f shells, which wasn't calculated. The hole is taken from its band's edge, though by this method it first traps itself in this crystal, by perhaps 0.25 eV, which would lower the zero-phonon line by as much. In our tests in GaN, this method's emission peaks were 0.15 to 0.9 eV too low.", "This method gives each carrier all of its band edge's move from r²SCAN to HSE06, or none of it, though a carrier may really take a part. Carriers that several atoms near the defect share are given none, which may leave the calculated state too low at a charge of +2 and +1. Carriers in a wide orbital are given all of it, which raises the calculated state by 0.6 eV at a charge of −2, and may be too much. So the energy at a charge of +2 or −2 turns on that, and isn't settled. That leaves the list of stable charges unsettled.", "These numbers aren't settled, and are only for information. The charges that came out stable are +3, 0 and −1. With the Fermi level at the valence-band top, the formation energy came out at −0.32 eV at a charge of +2 and 7.89 eV at −2.", "O₂ is taken as no richer than at 1000 K and 1 bar, and all else is at 0 K. With the Fermi level less than 0.41 eV above the valence-band top, or less than 0.26 eV below the conduction-band bottom, its energy is below zero, so it would form until it had pushed the Fermi level back.", "A further or more stable competing phase may rule out the chemical potentials that this study found for its formation energies, so those potentials aren't given. The formation energies themselves would hardly change.", "The remaining notes are on the crystal's structure and ground state.", "The crystal lies 24 meV per atom above another structure of this formula, a measured one (COD 4501809) in space group I4_1/amd."]}, "run_times": {"this_property": ["Our DFT code, r²SCAN single point, 8 runs: from 4 s (12 atoms, 75 k-points) to 4.3 min (96 atoms, 1 k-point, spin-polarised, charged cell) on 4 vCPUs, summing to 15 min.", "Our DFT code, HSE06 single point with band energies (12 atoms, 75 k-points, bands at 1 k-point): 24 s on 16 vCPUs (AMD EPYC).", "Our DFT code, r²SCAN single point with band energies (12 atoms, 147 k-points, bands at 4 k-points): 6 s on 4 vCPUs (AMD EPYC).", "Our DFT code, r²SCAN DFPT Γ-point phonons, permittivity and Born charges with their ground state (12 atoms, 128 k-points, further k-points of its own for the field's response): 15 s on 16 vCPUs (AMD EPYC).", "pydefect, finite-size charge corrections, 39 runs: 2 to 4 s each on 4 vCPUs, summing to 1.8 min.", "Our DFT code, r²SCAN relaxation of a supercell's atoms, to compare its spins, 2 runs (96 atoms, 1 k-point): 10 min (5 steps) and 41 min (spin-polarised, 7 steps) on 4 vCPUs (Intel Xeon).", "Its runs, timed or not, include those on the perfect crystal, and any on an element, but not those behind its hull of competing phases."]}}